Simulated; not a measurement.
{"formula": "Ca3Sb2F", "space_group": "Pnma", "property": "relaxed structure and formation energy", "method": {"name": "r²SCAN+rVV10", "program": "dft"}, "notes": ["A learned potential took the relaxation's first steps, and DFT finished it. No distortion of lower symmetry was looked for, except any that an order of spins or orbitals brings, so the crystal may be unstable against one.", "The values with spin–orbit coupling rest on a further run, with no atom moved. All the others leave it out.", "The hull is built from a list of measured and predicted phases of these elements, in the same method. Most of those were relaxed by a learned potential and then loosely by DFT, which in a few left the potential's cell as it was.", "The states at the Fermi level are averaged over about 0.1 eV.", "A label such as Ca1 counts that element's sites, in the structure's order.", "The formation energy is relative to fcc Ca, rhombohedral Sb and F₂ molecules.", "Our list of phases has no other structure of this formula, so none was compared."], "values": {"formation_energy_eV_per_atom": -1.924, "energy_above_hull_meV_per_atom": 41, "cohesive_energy_eV_per_atom": 4.11, "band_gap_eV": 0.0, "states_at_fermi_level_per_eV_per_atom": 0.15, "unenhanced_sommerfeld_coefficient_mJ_per_K2_per_mol_of_atoms": 0.36, "density_g_per_cm3": 3.99, "volume_Å3_per_atom": 26.53, "magnetic_order": "none", "formation_energy_with_spin_orbit_eV_per_atom": -1.926, "band_gap_with_spin_orbit_eV": 0.0, "states_at_fermi_level_with_spin_orbit_per_eV_per_atom": 0.16, "dimensions_of_bonding": 3, "is_polar": false, "nearest_neighbours_Å": {"Ca–F": 2.32, "Ca–Sb": 3.1}, "neighbours": {"Ca1": "2 F at 2.32 Å (116° apart) and 4 Sb (1 at 3.22, 2 at 3.33 and 1 at 3.35 Å)", "Ca2": "1 F at 2.38 Å and 5 Sb (2 at 3.18, 2 at 3.20 and 1 at 3.48 Å)", "Ca3": "1 F at 2.46 Å and 5 Sb (4 at 3.10 and 1 at 3.27 Å)", "Sb1": "7 Ca at 3.20 to 3.48 Å", "Sb2": "7 Ca (4 at 3.10, 2 at 3.18 and 1 at 3.22 Å)", "F": "4 Ca (2 at 2.32, 1 at 2.38 and 1 at 2.46 Å) [FCa₄ tetrahedron, angles 103 to 116°]"}, "shortest_distances_of_other_pairs_Å": {"Ca–Ca": 3.79, "Sb–Sb": 3.95}, "lowest_mixture_of_other_formulas": [{"formula": "Ca5Sb4", "space_group": "Cmce", "share_of_atoms": 0.75, "formation_energy_eV_per_atom": -1.19, "structure_is_by_analogy": true}, {"formula": "CaF2", "space_group": "Fm-3m", "share_of_atoms": 0.25, "formation_energy_eV_per_atom": -4.289, "structure_is_from": "the Materials Project"}], "energy_above_that_mixture_meV_per_atom": 41}, "structure": {"cell": {"a": 9.167, "b": 3.945, "c": 17.605}, "sites": [["Ca", "4c", 0.0215, 0.25, 0.1039], ["Ca", "4c", 0.1217, 0.25, 0.5805], ["Ca", "4c", 0.3101, 0.25, 0.7721], ["Sb", "4c", 0.2481, 0.25, 0.9549], ["Sb", "4c", 0.4298, 0.25, 0.2194], ["F", "4c", 0.3591, 0.25, 0.6348]], "relaxed_in": "r²SCAN+rVV10", "before_relaxation": {"source": "a calculated one from the Alexandria database", "space_group": "Pnma", "cell": {"a": 9.266, "b": 3.98, "c": 17.816}, "sites": [["Ca", "4c", 0.0222, 0.25, 0.105], ["Ca", "4c", 0.1181, 0.25, 0.5831], ["Ca", "4c", 0.3088, 0.25, 0.7716], ["Sb", "4c", 0.2504, 0.25, 0.9548], ["Sb", "4c", 0.4316, 0.25, 0.2199], ["F", "4c", 0.3588, 0.25, 0.6333]]}}, "notes_on_the_results": {"notes": ["No moments survive from a start with parallel spins."], "on_the_method": {"known_error": "On compounds with a large volume per atom in our tests, it missed measured formation enthalpies by 0.06 eV per atom and volumes by 1.7% on average. Its competing phases and elements may have used any of our builds. Put on one zero, their energies agreed within 0.13 meV per atom in nine of ten, but about one magnetic run in fifty ended in another state."}}, "run_times": {"relaxation_and_ground_state": ["The learned potential PET-MAD, first guess at the structure, which DFT may not use (24 atoms): 9 s on 4 vCPUs (Intel Xeon).", "r²SCAN+rVV10 single point, 4 runs (24 atoms): from 12 s (48 k-points, light settings) to 44 s (144 k-points) on 16 vCPUs, summing to 94 s.", "r²SCAN+rVV10 relaxation (24 atoms, 72 k-points, 5 steps): 33 s on 16 vCPUs (AMD EPYC).", "r²SCAN+rVV10 single point with band energies (24 atoms, 80 k-points, bands at 96 k-points): 41 s on 16 vCPUs (AMD EPYC).", "r²SCAN+rVV10 single point with density of states (24 atoms, 32 k-points, 256-point k-mesh for the density of states): 24 s on 16 vCPUs (AMD EPYC).", "r²SCAN+rVV10+SOC single point with density of states (24 atoms, 32 k-points, 256-point k-mesh for the density of states): 88 s on 16 vCPUs (AMD EPYC).", "Together these used 75 vCPU-minutes."]}}